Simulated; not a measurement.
{"formula": "NaCuO2", "space_group": "C2/m", "property": "infrared spectrum", "method": {"name": "r²SCAN, from the harmonic vibrations at Γ and the Born charges", "program": "dft", "known_error": "In our tests of r²SCAN on 200 measured infrared and Raman lines of 41 crystals, half of the frequencies were within 1.6% and nine in ten within 7%, soft ones worst, but no intensity was compared with a measurement."}, "notes": ["Only a few kinds of bond are examined in naming a mode's motion, so it may also stretch others.", "The lines are at their harmonic, transverse frequencies. Stability away from Γ wasn't calculated. Intensities are areas, averaged over directions and for a mole of the formula as it's written. A relative one has the largest as 100, and is null where symmetry forbids the line. Brackets give the direction of the field that is absorbed. Only the main shares of the kinetic energy are given.", "The remaining notes are on the crystal's structure and ground state.", "In our tests on oxides and fluorides of Cu or Ag that is beyond divalent, the gap in r²SCAN was typically 45 to 65% narrower than HSE06's, which may itself be too wide."], "values": {"infrared_active_lines": 6, "strongest_line_cm-1": 603, "its_intensity_km_per_mol": 1168, "total_intensity_km_per_mol": 1625, "highest_polar_longitudinal_frequency_cm-1": 723, "lines": [{"frequency_cm-1": 161, "symmetry": "Au (∥ b)", "relative_intensity": 2, "raman_active": false, "kinetic_energy": "Na 80%, Cu 15%"}, {"frequency_cm-1": 167, "symmetry": "Ag", "relative_intensity": null, "raman_active": true, "kinetic_energy": "O 100%"}, {"frequency_cm-1": 197, "symmetry": "Bu (⊥ b)", "relative_intensity": 2, "raman_active": false, "kinetic_energy": "Na 73%, Cu 27%"}, {"frequency_cm-1": 262, "symmetry": "Bu (⊥ b)", "relative_intensity": 10, "raman_active": false, "kinetic_energy": "Na 78%"}, {"frequency_cm-1": 330, "symmetry": "Bu (⊥ b)", "relative_intensity": 13, "raman_active": false, "kinetic_energy": "O 71%, Cu 19%"}, {"frequency_cm-1": 509, "symmetry": "Bg", "relative_intensity": null, "raman_active": true, "kinetic_energy": "O 100%", "motion": "stretches Cu–O"}, {"frequency_cm-1": 603, "symmetry": "Au (∥ b)", "relative_intensity": 100, "raman_active": false, "kinetic_energy": "O 69%, Cu 31%", "motion": "stretches Cu–O"}, {"frequency_cm-1": 635, "symmetry": "Ag", "relative_intensity": null, "raman_active": true, "kinetic_energy": "O 100%", "motion": "stretches Cu–O"}, {"frequency_cm-1": 675, "symmetry": "Bu (⊥ b)", "relative_intensity": 12, "raman_active": false, "kinetic_energy": "O 67%, Cu 33%", "motion": "stretches Cu–O"}]}, "structure": {"cell": {"a": 6.387, "b": 2.729, "c": 6.167, "beta": 122.13}, "sites": [["Na", "2a", 0, 0, 0], ["Cu", "2d", 0, 0.5, 0.5], ["O", "4i", 0.1589, 0, 0.727]], "relaxed_in": "r²SCAN", "starting_structure": "a measured one from the Crystallography Open Database"}, "ground_state": {"method": "r²SCAN", "program": "dft", "energy_above_hull_meV_per_atom": 0, "magnetic_order": "none"}, "notes_on_the_results": {"notes": ["By symmetry, the optical modes are 2Ag + Bg, seen in Raman spectra alone; and 2Au + 4Bu, seen in infrared spectra alone.", "The Born charges, as means over directions and each element's atoms, are 1.18 for Na, 1.97 for Cu and −1.58 for O. A line's dipole needn't follow from the mean Born charges, since their principal values run from 0.97 to 1.53 for Na, from 0.63 to 4.36 for Cu and from −2.66 to −0.91 for O."]}, "run_times": {"this_property": ["r²SCAN DFPT Γ-point phonons, permittivity and Born charges with their ground state (4 atoms, 480 k-points, further k-points of its own for the field's response): 14 s on 16 vCPUs (AMD EPYC)."]}}